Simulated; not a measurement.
{"formula": "InAlP2", "space_group": "I-42d", "property": "point defect", "of": {"defect": "Mg on In's site"}, "method": {"name": "r²SCAN supercell at one k-point, searched from several starting structures in PBEsol, corrected for its size, and set against HSE06's band edges", "program": "VASP 6.6.1, with our DFT code for the band edges and the permittivity, and pydefect 0.10.1 for the correction", "known_error": "Twenty-four acceptors' levels were 0.26 eV from measured ones on average, and mostly too deep; formation energies were 0.5 eV off for Schottky and Frenkel pairs, nearly all in halides, and a like calculation of neutral oxygen vacancies was 0.8 eV off."}, "notes": ["Charges from +1 to −1 were calculated, in a supercell of 48 atoms whose images lie 10.6 Å apart. There, at one mean-value k-point, away from Γ, VASP relaxed eight defect structures with PBEsol, and then, with r²SCAN, the best at each charge that the defect held. A relaxation stops, often at its first step in the second functional, once it is predicted to gain under 4 meV more in the first or 8 meV in the second, and that gain is counted. One that runs out of steps may have up to 50 meV left. The size correction (after Kumagai and Oba) uses a static permittivity of 10.9 to 11.1 by axis.", "Only the nearest neighbours are listed, so longer bonds may be left out.", "The remaining notes are on the crystal's structure and ground state.", "The gap in r²SCAN is typically 20 to 30% too narrow, by our tests."], "structure": {"cell": {"a": 5.691, "c": 11.327}, "sites": [["In", "4a", 0, 0, 0], ["Al", "4b", 0, 0, 0.5], ["P", "8d", 0.2773, 0.25, 0.125]], "relaxed_in": "r²SCAN", "starting_structure": "a calculated one from the Alexandria database"}, "values": {"host_band_gap_eV": 2.36, "stable_charges": [0, -1], "transition_levels": [{"charges": "0/-1", "above_valence_band_eV": 0.05, "below_conduction_band_eV": 2.3, "kind": "shallow acceptor"}], "formation_energy_with_fermi_level_at_valence_band_top_eV": {"+1": 2.23, "0": 1.47, "-1": 1.52}, "formation_energy_with_fermi_level_in_mid_gap_eV": 0.34, "growth_for_these_energies": {"favours_the_defect": "most", "chemical_potentials_from_elements_at_0_K_eV": {"Mg": -1.25, "In": -0.57}, "in_equilibrium_with": ["solid AlP from the Materials Project", "solid Mg₃P₂ from the Materials Project", "solid MgP₄ from the Materials Project"]}}, "ground_state": {"method": "r²SCAN", "program": "our DFT code", "energy_above_hull_meV_per_atom": 0, "magnetic_order": "none"}, "notes_on_the_results": {"notes": ["Aligned by the mean electrostatic potential, HSE06's valence-band top lies 0.28 eV below r²SCAN's, and its conduction-band bottom 0.07 eV above r²SCAN's, whose gap is 2.00 eV with the supercell's settings. Unless it is said below, a deep level stays put while those edges move, so its depth changes by that edge's shift.", "The level (0/−1) is shallow: no deeper state of its hole was found by a search that began in PBEsol, and a hydrogen-like model with a calculated band mass of 0.48 free-electron masses binds it by roughly 0.053 eV. No positive state was found to be stable in the gap (though the crossing (+1/−1) lies only 0.35 eV inside the valence band).", "At a charge of −1, it has 4 P at 2.53 Å, where In had 4 P at 2.55 Å.", "At a charge of +1 it or the atoms near it can rearrange, but the best such structure that was found misses being stable by 0.76 eV where it comes nearest: it has 4 P at 2.42 to 2.54 Å, where In had 4 P at 2.55 Å, and lies 0.5 Å off the site, and one P atom has moved 1.1 Å off its site.", "With the Fermi level less than 0.83 eV below the conduction-band bottom its energy is below zero, so it would form until it had pushed the Fermi level back."]}, "run_times": {"this_property": ["Our DFT code, r²SCAN single point (8 atoms, 75 k-points): 5 s on 4 vCPUs (AMD EPYC).", "Our DFT code, HSE06 single point with band energies (8 atoms, 75 k-points, bands at 3 k-points): 38 s on 16 vCPUs (AMD EPYC).", "Our DFT code, r²SCAN single point with band energies (8 atoms, 5×5×5 k-mesh, bands at 4 k-points): 6 s on 4 vCPUs (AMD EPYC).", "Our DFT code, r²SCAN DFPT Γ-point phonons, permittivity and Born charges with their ground state (8 atoms, 75 k-points, 7×7×7 k-mesh for the density and further k-points of its own for the field's response): 26 s on 16 vCPUs (AMD EPYC).", "pydefect, finite-size charge corrections, 7 runs: 1 to 2 s each on 4 vCPUs (AMD EPYC), summing to 13 s.", "Its runs, timed or not, include those on the perfect crystal, and any on an element, but not those behind its hull of competing phases."]}}